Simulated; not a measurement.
{"formula": "Ca2GeO4", "space_group": "Pnma", "property": "doping limits", "method": {"name": "r²SCAN supercells of the charged native defects, at one k-point, corrected for their size, and set against HSE06's band edges, with the energies of some that come near setting a limit from a larger supercell of 280 atoms", "program": "VASP 6.6.1, with our DFT code for the band edges and the permittivity, and pydefect 0.10.1 for the correction", "known_error": "Where two crystals' limits differed by 0.75 eV or more, the one with the lower value had reached the higher measured carrier density in 26 of 26 p-type pairs, mostly against three oxides, and 36 of 47 n-type ones, and in wide gaps the limits can be too hopeful by 0.7 eV or more."}, "notes": ["The limits are from vacancies of Ca, Ge and O; the vacancy of a whole GeO₄ ion; interstitial Ca, Ge and O; the antisites O on Ca, O on Ge, Ca on O, Ge on O, Ge on Ca and Ca on Ge. Net charges are in brackets, with any spin. With its electrons paired, each is taken at its usual charges, or, if it has none, at growing charges of both signs, up to one that is too great for it, and beyond 4 only as far as its ions' full charges lead. Unpaired electrons are tried where one of those states has a level for them. A listed state needn't be the defect's stable one anywhere in the gap, and at a high charge may include carriers that the host traps beside it. No molecular ion was calculated as an interstitial. The supercell has 112 atoms, and its images lie 12.5 Å apart. There, at one mean-value k-point, away from Γ, VASP relaxed 141 defect structures with PBEsol, and then, with r²SCAN, each defect's best at each charge that it held. A relaxation stops, often at its first step in the second functional, once it is predicted to gain under 4 meV more in the first or 8 meV in the second, and that gain is counted. One that runs out of steps may have up to 50 meV left. The size correction (after Kumagai and Oba) uses a static permittivity of 7.6 to 8.1 by axis.", "A limit is the Fermi level at which the first of these native defects costs nothing, and says nothing of whether a dopant dissolves or is shallow.", "The remaining notes are on the crystal's structure and ground state.", "The gap in r²SCAN is typically 20 to 30% too narrow, by our tests."], "caution": "Some of these results are doubtful; see the notes after them.", "values": {"host_band_gap_eV": 5.46, "p_type_limit_above_valence_band_eV": 0.96, "n_type_limit_below_conduction_band_eV": 0.23, "growth_for_these_limits": "the best for each doping", "are_only_lower_bounds": true}, "structure": {"cell": {"a": 11.388, "b": 6.778, "c": 5.238}, "sites": [["Ca", "4a", 0, 0, 0], ["Ca", "4c", 0.2204, 0.25, 0.4922], ["Ge", "4c", 0.4039, 0.25, 0.9303], ["O", "4c", 0.0461, 0.25, 0.7124], ["O", "4c", 0.4072, 0.25, 0.2634], ["O", "8d", 0.1637, 0.5438, 0.2837]], "relaxed_in": "r²SCAN", "starting_structure": "a measured one from the Crystallography Open Database"}, "ground_state": {"method": "r²SCAN", "program": "our DFT code", "energy_above_hull_meV_per_atom": 0, "magnetic_order": "none"}, "notes_on_the_results": {"notes": ["Aligned by the mean electrostatic potential, HSE06's valence-band top lies 0.79 eV below r²SCAN's, and its conduction-band bottom 0.34 eV above r²SCAN's, whose gap is 4.33 eV with the supercell's settings. The chemical potentials are bounded by the crystal's competing phases, calculated in our DFT code with r²SCAN at 0 K, and by O₂ at 1000 K and 1 bar, with free energies from CODATA and the NIST-JANAF tables. Any lower form of its own formula is ignored.", "With r²SCAN, VASP also relaxed the defects that come within 0.2 eV of setting a limit in a larger supercell, of 280 atoms whose images lie 16.9 Å apart, and corrected them likewise. That changed their energies by −0.06 eV for Ge on Ca (2+), +0.01 eV for interstitial Ca (2+), +0.02 eV for the O vacancy (2+), −0.03 eV for the Ca vacancy (2−) and +0.05 eV for interstitial O (2−). The results include those changes, while the structures and the other defects' energies are the first cell's. The first cell alone gave a p-type limit of 0.95 eV and an n-type limit of 0.22 eV. In our tests, doubling the cell once more moved such defects' pinning levels by 0.03 eV on average, either way, and by 0.16 at most.", "p-type limit: 0.96 eV, counted from the valence-band top into the gap. With the Fermi level there, Ge on Ca (2+) and interstitial Ca (2+) cost nothing. This is in the growth that favours p-type doping most, with chemical potentials, counted from the elements at 0 K, of −5.52 eV for Ca, −4.19 eV for Ge and −1.10 eV for O, in equilibrium with O₂ gas at 1000 K and 1 bar.", "In that growth, with the Fermi level at the valence-band top, the formation energies, in the order in which the donors would pin it, are −1.91 eV for Ge on Ca (2+), −1.91 eV for interstitial Ca (2+), −1.87 eV for the O vacancy (2+), −2.35 eV for Ca on O (4+), −2.18 eV for interstitial Ge (4+), −1.49 eV for the GeO₄ vacancy (4+), −0.36 eV for interstitial Ge (3+, spin 1/2), 0.10 eV for Ca on O (3+, spin 1/2), 0.18 eV for Ge on O (4+), 0.57 eV for the GeO₄ vacancy (3+, spin 1/2), 1.32 eV for interstitial Ge (2+), 1.35 eV for Ca on O (2+), 2.70 eV for Ge on O (3+, spin 1/2), 1.69 eV for Ge on Ca (+, spin 1/2), 3.71 eV for O on Ge (2+), 4.29 eV for Ge on O (2+), 4.69 eV for interstitial Ge (+, spin 1/2), 4.72 eV for O on Ge (+, spin 1/2), 5.21 eV for O on Ca (+, spin 1/2) and 7.17 eV for Ge on O (+, spin 1/2). For Ge on O (6+) there is only a rough estimate from PBEsol, by which it would pin the Fermi level later. Ge on Ca (2+) has 6 O at 1.94 to 2.01 Å, where Ca had 6 O at 2.33 to 2.40 Å.", "n-type limit: 0.23 eV, counted from the conduction-band bottom into the gap. With the Fermi level there, the Ca vacancy (2−) costs nothing. This is in the growth that favours n-type doping most, with chemical potentials, counted from the elements at 0 K, of −3.06 eV for Ca, 0.00 eV for Ge and −3.37 eV for O, in equilibrium with elemental Ge and solid CaO from the Materials Project.", "In that growth, with the Fermi level at the conduction-band bottom, the formation energies, in the order in which the acceptors would pin it, are −0.46 eV for the Ca vacancy (2−), −0.36 eV for interstitial O (2−), 0.34 eV for Ca on Ge (2−), 0.72 eV for O on Ca (4−), 2.38 eV for the Ge vacancy (4−), 2.08 eV for O on Ca (3−, spin 1/2), 4.57 eV for O on Ge (6−), 4.71 eV for O on Ge (5−, spin 1/2), 4.61 eV for O on Ge (4−), 3.25 eV for Ge on O (2−), 1.86 eV for interstitial O (−, spin 1/2), 4.12 eV for O on Ca (2−), 6.20 eV for O on Ge (3−, spin 1/2), 3.17 eV for the Ca vacancy (−, spin 1/2), 3.33 eV for Ca on Ge (−, spin 1/2), 3.35 eV for Ge on O (−, spin 1/2), 8.08 eV for O on Ge (2−), 6.86 eV for O on Ca (−, spin 1/2) and 10.07 eV for O on Ge (−, spin 1/2). Where a defect costs more at a greater charge, by these energies it never takes that charge with the Fermi level in the gap. For the Ge vacancy (3−) there is only a rough estimate from PBEsol, by which it would pin the Fermi level later. Around the Ca vacancy (2−), its 6 nearest O (at first 2.33 to 2.40 Å away) move by 0.1 to 0.3 Å outwards.", "HSE06 often falls short in a gap this wide. DD-RSH-CAM, a hybrid whose exact exchange follows the crystal's screening in r²SCAN, puts the band edges 7.6 eV apart, by our DFT code and without spin–orbit coupling. In oxides that is often 0.5 eV or more too wide. With its edges in place of HSE06's, the same defects would give a p-type limit of 2.49 eV and an n-type limit of 0.83 eV. That can't be trusted across so large a difference, but the limits from HSE06 are probably too hopeful.", "O on Ca (2+), O on Ge (4+) and O on Ge (3+) are left out, since each doesn't hold that charge here, and takes electrons from the valence band or from distant atoms. Ca on O (2−), Ca on O (−), Ge on O (4−) and Ge on O (3−) are left out, since each doesn't hold that charge here, and gives electrons to the conduction band or to distant atoms. Whether a defect holds a charge was tested only in PBEsol or r²SCAN, so a state that is left out might be held with the Fermi level between r²SCAN's band edge and HSE06's. The n-type limit lies beyond r²SCAN's own band edge, so such a state could pin the Fermi level sooner. One of the runs for O on Ca (4−) gave no usable energy, so a cheaper form may have been missed.", "The remaining notes are on the crystal's structure and ground state.", "Learned potentials relaxed some other structures of this formula and put them higher, and DFT didn't calculate them, so one may still be lower."]}, "run_times": {"this_property": ["Our DFT code, r²SCAN single point (28 atoms, 24 k-points): 15 s on 4 vCPUs (AMD EPYC).", "Our DFT code, HSE06 single point with band energies (28 atoms, 18 k-points, bands at 6 k-points): 3.6 min on 16 vCPUs (AMD EPYC).", "Our DFT code, r²SCAN single point with band energies (28 atoms, 64 k-points, bands at 4 k-points): 23 s on 16 vCPUs (AMD EPYC).", "Our DFT code, r²SCAN DFPT Γ-point phonons, permittivity and Born charges with their ground state (28 atoms, 24 k-points, further k-points of its own for the field's response): 71 s on 16 vCPUs (AMD EPYC).", "pydefect, finite-size charge corrections, 184 runs: 2 to 4 s each on 4 vCPUs, summing to 8.3 min.", "Our DFT code, r²SCAN DFPT permittivity and Born charges with their ground state (28 atoms, 24 k-points, further k-points of its own for the field's response): 15 s on 16 vCPUs (AMD EPYC).", "Our DFT code, RPA@r²SCAN dielectric matrix at one q-point with its ground state (28 atoms, 2 k-points, 1,687 empty bands, 150 eV screening cutoff): 64 s on 16 vCPUs (AMD EPYC).", "Our DFT code, DD-RSH-CAM single point (28 atoms, 18 k-points): 99 s on 16 vCPUs (AMD EPYC).", "Our DFT code, DD-RSH-CAM's screened stand-in single point with band energies (28 atoms, 18 k-points, bands at 6 k-points): 3.4 min on 16 vCPUs (AMD EPYC).", "Its runs, timed or not, include those on the perfect crystal, and any on an element, but not those behind its hull of competing phases."]}}